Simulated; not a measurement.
{"formula": "KNbO3", "space_group": "Amm2", "property": "band gap", "method": {"name": "HSE06, without phonons or spin–orbit coupling, but for the values that name the coupling", "program": "dft", "known_error": "In our tests on 25 oxides of early transition metals to which it gave 2 to 4 eV, HSE06 missed the measured gap, mostly an edge of absorption, by 0.4 eV on average, and was usually too wide."}, "notes": ["Coordinates of k are in the reciprocal axes of the conventional cell."], "values": {"band_gap_eV": 3.42, "gap_type": "indirect", "valence_top_at": "zone-boundary point k = (0.5, 0, 1)", "conduction_bottom_at": "Γ", "least_direct_gap_eV": 4.36, "least_direct_gap_at": "Γ", "band_gap_with_spin_orbit_eV": 3.41}, "structure": {"cell": {"a": 3.966, "b": 5.716, "c": 5.742}, "sites": [["K", "2a", 0, 0, 0], ["Nb", "2b", 0.5, 0, 0.4854], ["O", "2a", 0, 0, 0.5226], ["O", "4e", 0.5, 0.2463, 0.2703]], "relaxed_in": "r²SCAN", "starting_structure": "a measured one from the Crystallography Open Database"}, "ground_state": {"method": "r²SCAN", "program": "dft", "energy_above_hull_meV_per_atom": 0, "band_gap_eV": 2.5, "magnetic_order": "none"}, "notes_on_the_results": {"notes": ["The gap with spin–orbit coupling is HSE06's, less the 0.01 eV that the coupling takes from the gap in r²SCAN on this structure."]}, "run_times": {"this_property": ["HSE06 single point with band energies (5 atoms, 128 k-points, bands at 2 k-points): 7 s on 16 vCPUs (AMD EPYC).", "r²SCAN+SOC single point with band energies (5 atoms, 128 k-points, with a search for the band edges over many further k-points): 8 s on 16 vCPUs (AMD EPYC).", "Together these used 4.0 vCPU-minutes.", "Of these, the runs added for a study of the band edges with spin–orbit coupling (methods run: r²SCAN+SOC) used 2.1 vCPU-minutes.", "A calculation may also rest on runs that weren't added for it."]}}